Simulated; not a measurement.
{"formula": "La6ZnSn2", "space_group": "P-62m", "property": "magnetic moments under pressure", "method": {"name": "r²SCAN, from cells of slightly less and more volume with the shape and atoms relaxed, at 0 K", "program": "dft", "known_error": "In our tests of r²SCAN on three strongly magnetic metals, the net moment's fall with pressure was within 12% of the measured one in two of them, but three times too small in YFe₂, and in 29 crystals whose d ln m/d ln V was 1 or more, another meta-GGA found no magnetic order in half, and typically differed by a factor of two in the rest."}, "notes": ["The values leave out spin–orbit coupling.", "The remaining notes are on the crystal's structure and ground state.", "r²SCAN can give a metal moments that are too large, or that the real one lacks, and can choose the wrong order."], "caution": "The crystal's structure or ground state is in some doubt; see the notes after the results.", "structure": {"cell": {"a": 8.377, "c": 4.795}, "sites": [["La", "3f", 0.4378, 0, 0], ["La", "3g", 0.7802, 0, 0.5], ["Zn", "1a", 0, 0, 0], ["Sn", "2d", "1/3", "2/3", 0.5]], "relaxed_in": "r²SCAN", "starting_structure": "a calculated one from the Alexandria database"}, "values": {"log_moment_slope_with_log_volume": 1.68, "hydrostatic_bulk_modulus_GPa": 44.7}, "ground_state": {"method": "r²SCAN", "program": "dft", "energy_above_hull_meV_per_atom": 6, "magnetic_order": "ferromagnetic"}, "notes_on_the_results": {"notes": ["With 2% less and more volume (steps of 0.02 in ln V), and the shape and atoms relaxed, in the same magnetic order, the pressure changes by +0.94 and −0.85 GPa, which is a bulk modulus of 44.7 GPa. Each 1% of volume changes a by 0.38% and c by 0.23%.", "The integral of the spin density's size, which is 0.31 μB per atom, changes by −3.23% when squeezed and by +3.50% when stretched, so d ln m/d ln V is 1.68. The net moment changes by −0.059 and +0.064 μB per formula unit.", "The remaining notes are on the crystal's structure and ground state.", "Started from a learned potential's guess instead, DFT relaxes the crystal into another form, with space group P-62m and 33.15 Å³ per atom, which is 4 meV per atom lower."]}, "run_times": {"this_property": ["r²SCAN relaxation in a fixed cell, 7 runs (9 atoms, 396 k-points, spin-polarised): from 36 s (1 step) to 94 s (4 steps) on 16 vCPUs (AMD EPYC), summing to 7.5 min."]}}